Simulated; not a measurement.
{"material": "amorphous SiO₂/largely crystalline HfO₂ with an oxide layer of 50% Na and 50% Tc, at 10.9×10¹⁴ cations/cm²", "family": "thinner and thicker dipole layers between amorphous silica and largely crystalline hafnia", "design": {"dopant": "Na", "codopant": "Tc", "share": 50, "cations": 12}, "added_cations_1e14_per_cm2": {"Na": 5.44, "Tc": 5.44}, "method": "Learned potentials made this structure. NEP89 quenched the two films, and PET-MAD relaxed them, and then, with every mass set to 25 u, melted the middle of the stack at 5000 K, held it at 3200 K for 4.5 ps, cooled it to 1400 K in 9 ps and then to 100 K, and relaxed it. r²SCAN at 500 eV (PAW, Γ point, dipole correction) then relaxed it for up to 12 steps, towards 0.12 eV/Å. Atoms tagged 0 stayed where the potentials put them, and those tagged 2 moved as one body. The undoped stacks' and crystalline oxides' values were calculated beforehand in the DFT code, with the same PAW files. A threshold shift is the vacuum step of a blank, which is the same stack with a layer of HfO₂, less this stack's. In trials with Tc alone, at eight cations a cell, no chain of bonds joined the silica to the hafnia in 8 of 11 cells. The shift of such a cell is that of two separate faces with the oxide between them, and not of a bonded gate stack. The blank's layer has as many cations as this one. What HSE06 adds to the blank is taken from a blank with eight. No cell was tested for whether bonds still join the silica to the hafnia.", "check_against_measurements": "At this dose the method failed its check. With La, Al and Y, mean shifts from the blank were 0.37 V off, where predicting no shift gives 0.29, though the three came out in the measured order. From the stack with no layer, which wasn't the check's zero, they were 0.20 V off. The measured values were interpolated or scaled from other doses, and the other elements and quantities are unchecked at this one. No measured shift was compared for Na. No measured shift was compared for Tc.", "limits": "There is no silicon channel, gate metal or fixed charge, and the layer was put at the interface by hand. The potentials have no explicit long-range electrostatics. PET-MAD's energies favour large dipoles more than r²SCAN's do, so it probably exaggerates differences between layers. The slab's free faces can set its gap. The melt's height is fixed by an assumed volume for each oxide, which the added thickness mostly repeats.", "note": "This is one small glass. Its step scatters from glass to glass by 0.6 to 1.2 V, depending on the layer, so only the mean of many is a prediction. A state's shares are as the DFT code divides it among the atoms, and another division would give other shares.", "zero_of_the_shifts": "The blank only adds HfO₂ to HfO₂, which should shift nothing, yet its vacuum step lies 0.41 ± 0.05 V from that of the stack with no layer, for an unknown cause. So the zero of these shifts is unsure by about that much, and those from the blank were mostly more negative than the measured ones.", "r2SCAN": {"vacuum_step_hafnia_less_silica_eV": -0.483, "slab_gap_eV": 0.212, "highest_filled_state_shares": {"Si": 0.02, "O": 0.4, "Hf": 0.0, "Na": 0.01, "Tc": 0.58}, "lowest_empty_state_shares": {"Si": 0.0, "O": 0.47, "Hf": 0.01, "Na": 0.01, "Tc": 0.51}, "threshold_shift_V": -0.222, "largest_force_left_eV_per_angstrom": 0.456, "dopants": {"Na": {"effective_coordination_number": 4.55, "oxygen_bond_angstrom": 2.38, "share_of_its_oxygens_on_Si": 0.08, "share_of_its_oxygens_on_Hf": 0.38}, "Tc": {"effective_coordination_number": 3.83, "oxygen_bond_angstrom": 1.732, "share_of_its_oxygens_on_Si": 0.12, "share_of_its_oxygens_on_Hf": 0.23}}, "Si_O_Si_bridges": 46, "oxygens_on_one_Si": 4, "O_O_bonds": 1}, "structure_from_the_learned_potentials": {"cell_angstrom": [10.5, 10.5, 32.0], "elements": "Si Si O O Si O Si O O O O O Si O O O Si O O O O Si O O Si O O O O O Si O O O O O O Si O O Si O O O Si O O O O O O Si O Si O O O Si O Si Si O Si Si Si Si Si O Si O Si O O O O Hf O Hf O O Hf O O Hf Hf Hf O Hf Hf O Hf O O O O O O O O Hf Hf O O O Hf Hf O Hf O O O O O Hf O O Hf Hf O O O Hf O O O O O Hf O O O Hf Hf O O O O Hf Hf Hf O O O O O O O O Na O O Na O Tc O Tc Na O O Tc O O Na O Tc O O O Tc O Tc O Na O Na O O O O O", "tags": "111011001010100101001111001110011000111011100111001000000111101000000110222122221111121121111222212122212212221121122211112111211122212211212121111111111111111111111111111111111111", "positions_angstrom": [[9.226, 8.727, 11.273], [0.096, 4.98, 11.235], [9.287, 7.718, 10.015], [8.092, 8.083, 7.74], [0.229, 2.863, 9.055], [8.105, 8.386, 12.396], [3.524, 4.917, 7.766], [3.116, 3.634, 6.822], [1.895, 8.881, 10.016], [4.098, 6.416, 5.274], [0.712, 5.53, 16.119], [0.769, 2.7, 5.845], [1.404, 7.907, 11.242], [2.774, 8.664, 6.244], [2.64, 6.227, 7.407], [7.733, 1.738, 9.618], [5.498, 5.743, 5.906], [0.528, 4.215, 9.854], [1.29, 6.825, 5.318], [4.812, 10.078, 5.838], [4.373, 8.376, 10.279], [4.635, 4.47, 10.56], [0.849, 6.434, 10.925], [3.572, 0.399, 10.752], [6.309, 0.128, 6.032], [5.06, 5.32, 7.413], [5.42, 7.861, 12.656], [4.188, 3.092, 11.33], [3.599, 4.566, 9.326], [6.863, 2.955, 7.476], [2.055, 2.389, 6.801], [5.195, 1.841, 9.315], [4.343, 5.812, 11.438], [10.346, 6.828, 7.659], [1.585, 2.335, 8.359], [8.13, 5.674, 8.754], [8.787, 6.099, 17.211], [6.929, 1.777, 12.85], [5.822, 1.152, 11.872], [6.619, 6.899, 5.85], [8.823, 1.243, 10.664], [10.244, 1.802, 10.187], [6.93, 6.639, 10.962], [3.594, 10.123, 8.273], [2.75, 7.057, 6.013], [8.899, 4.938, 11.146], [6.256, 4.349, 10.233], [8.862, 10.156, 10.68], [6.418, 1.572, 5.273], [9.166, 7.465, 5.418], [8.407, 1.747, 12.174], [3.431, 10.082, 6.667], [10.021, 4.987, 5.908], [7.791, 7.989, 6.133], [2.642, 0.963, 6.303], [6.151, 4.342, 5.299], [6.517, 0.387, 7.617], [4.238, 7.431, 11.609], [0.187, 8.696, 11.99], [3.359, 9.586, 9.784], [4.652, 1.612, 10.821], [9.66, 3.036, 7.828], [7.58, 5.322, 10.257], [9.029, 7.041, 8.58], [10.364, 6.546, 6.048], [6.956, 3.012, 5.842], [6.589, 1.735, 8.503], [8.534, 3.008, 5.446], [9.867, 3.431, 6.253], [7.922, 8.776, 15.045], [6.929, 7.285, 12.434], [7.341, 9.453, 5.58], [5.976, 7.423, 26.721], [8.368, 9.172, 24.714], [3.168, 0.422, 26.668], [3.483, 9.383, 19.375], [5.647, 2.173, 24.91], [9.785, 0.419, 25.199], [5.975, 0.423, 26.721], [3.119, 9.174, 24.711], [8.399, 9.263, 22.475], [4.478, 7.573, 19.405], [1.731, 3.936, 22.95], [2.859, 2.225, 22.618], [0.372, 3.931, 21.344], [7.12, 9.172, 26.298], [1.826, 7.524, 22.645], [8.163, 2.139, 22.547], [4.534, 7.423, 25.194], [3.056, 7.55, 15.251], [2.752, 9.246, 22.674], [4.28, 2.251, 21.18], [4.221, 5.581, 20.856], [5.647, 5.672, 24.909], [3.118, 2.174, 24.712], [0.726, 0.419, 26.724], [3.118, 5.676, 24.712], [6.871, 8.691, 21.288], [8.416, 3.924, 26.673], [8.323, 5.517, 22.556], [1.871, 5.67, 26.299], [5.975, 3.924, 26.723], [0.396, 9.171, 24.911], [1.862, 9.725, 20.473], [7.121, 5.672, 26.299], [1.871, 2.17, 26.299], [9.32, 5.244, 20.879], [7.12, 2.172, 26.299], [0.726, 3.921, 26.727], [3.166, 3.922, 26.667], [4.25, 9.207, 21.322], [4.399, 7.278, 23.058], [8.368, 2.174, 24.715], [5.584, 3.886, 21.467], [9.632, 9.449, 20.904], [3.168, 7.423, 26.67], [9.784, 7.42, 25.199], [4.535, 3.924, 25.195], [4.265, 0.504, 23.056], [9.579, 0.467, 23.025], [9.588, 3.898, 23.064], [2.761, 5.69, 22.529], [0.396, 5.671, 24.912], [6.752, 2.226, 20.987], [9.133, 7.391, 22.964], [7.047, 3.859, 22.875], [0.395, 2.171, 24.914], [5.487, 0.6, 21.33], [4.265, 4.011, 23.028], [1.675, 0.431, 22.819], [0.728, 7.42, 26.724], [1.872, 9.169, 26.298], [9.784, 3.92, 25.2], [5.837, 6.301, 17.792], [8.417, 7.423, 26.674], [8.417, 0.421, 26.672], [7.06, 0.382, 22.653], [5.378, 7.415, 21.357], [4.535, 0.424, 25.196], [0.33, 0.586, 21.259], [5.646, 9.173, 24.908], [6.674, 5.857, 21.39], [8.368, 5.675, 24.714], [2.736, 9.388, 17.424], [8.759, 7.46, 17.824], [8.661, 2.756, 17.872], [0.155, 0.946, 18.869], [3.072, 10.262, 14.716], [10.231, 9.295, 18.674], [6.549, 3.326, 13.211], [4.967, 0.103, 19.371], [6.63, 8.571, 17.939], [0.902, 7.198, 18.377], [10.327, 2.474, 18.074], [2.729, 7.704, 12.214], [3.51, 9.087, 15.835], [7.969, 4.758, 19.047], [0.438, 3.788, 19.004], [6.955, 0.942, 14.261], [8.051, 10.418, 15.359], [9.618, 0.44, 15.004], [1.554, 5.474, 20.974], [0.143, 2.868, 14.132], [7.251, 6.189, 13.602], [0.006, 6.842, 16.957], [0.539, 2.483, 16.529], [1.567, 2.245, 21.024], [5.198, 9.152, 16.1], [4.644, 5.643, 18.848], [6.056, 4.566, 15.713], [7.173, 4.549, 14.469], [0.134, 8.172, 15.916], [0.224, 7.28, 20.98], [3.304, 5.201, 17.965], [1.787, 5.963, 13.91], [9.522, 2.186, 21.054], [5.604, 4.213, 19.312], [8.703, 3.987, 14.94], [7.814, 0.061, 17.042], [0.565, 4.476, 12.65]]}, "structure_after_r2SCAN": {"cell_angstrom": [10.5, 10.5, 32.0], "elements": "Si Si O O Si O Si O O O O O Si O O O Si O O O O Si O O Si O O O O O Si O O O O O O Si O O Si O O O Si O O O O O O Si O Si O O O Si O Si Si O Si Si Si Si Si O Si O Si O O O O Hf O Hf O O Hf O O Hf Hf Hf O Hf Hf O Hf O O O O O O O O Hf Hf O O O Hf Hf O Hf O O O O O Hf O O Hf Hf O O O Hf O O O O O Hf O O O Hf Hf O O O O Hf Hf Hf O O O O O O O O Na O O Na O Tc O Tc Na O O Tc O O Na O Tc O O O Tc O Tc O Na O Na O O O O O", "tags": "111011001010100101001111001110011000111011100111001000000111101000000110222122221111121121111222212122212212221121122211112111211122212211212121111111111111111111111111111111111111", "positions_angstrom": [[9.215, 8.706, 11.306], [0.127, 5.036, 11.157], [9.266, 7.771, 9.99], [8.092, 8.083, 7.74], [0.232, 2.868, 9.049], [8.114, 8.295, 12.402], [3.524, 4.917, 7.766], [3.116, 3.634, 6.822], [1.885, 8.948, 10.018], [4.098, 6.416, 5.274], [1.032, 6.088, 15.978], [0.769, 2.7, 5.845], [1.405, 7.925, 11.206], [2.774, 8.664, 6.244], [2.64, 6.227, 7.407], [7.751, 1.682, 9.591], [5.498, 5.743, 5.906], [0.538, 4.243, 9.789], [1.29, 6.825, 5.318], [4.812, 10.078, 5.838], [4.361, 8.354, 10.217], [4.641, 4.476, 10.554], [0.856, 6.481, 10.781], [3.625, 0.389, 10.765], [6.309, 0.128, 6.032], [5.06, 5.32, 7.413], [5.413, 7.904, 12.598], [4.152, 3.105, 11.306], [3.599, 4.577, 9.32], [6.863, 2.955, 7.476], [2.055, 2.389, 6.801], [5.2, 1.853, 9.312], [4.348, 5.816, 11.427], [10.346, 6.828, 7.659], [1.585, 2.335, 8.359], [8.13, 5.674, 8.754], [9.08, 6.489, 16.968], [6.933, 2.056, 12.789], [5.861, 1.265, 11.878], [6.619, 6.899, 5.85], [8.832, 1.265, 10.681], [10.251, 1.81, 10.177], [6.918, 6.612, 10.97], [3.594, 10.123, 8.273], [2.75, 7.057, 6.013], [8.934, 4.954, 11.103], [6.254, 4.337, 10.194], [8.877, 10.187, 10.829], [6.418, 1.572, 5.273], [9.166, 7.465, 5.418], [8.417, 1.903, 12.13], [3.431, 10.082, 6.667], [10.021, 4.987, 5.908], [7.791, 7.989, 6.133], [2.642, 0.963, 6.303], [6.151, 4.342, 5.299], [6.517, 0.387, 7.617], [4.248, 7.437, 11.569], [0.189, 8.656, 11.996], [3.369, 9.596, 9.786], [4.665, 1.635, 10.827], [9.66, 3.036, 7.828], [7.579, 5.319, 10.26], [9.029, 7.041, 8.58], [10.364, 6.546, 6.048], [6.956, 3.012, 5.842], [6.589, 1.735, 8.503], [8.534, 3.008, 5.446], [9.867, 3.431, 6.253], [8.054, 9.108, 14.824], [6.902, 7.224, 12.471], [7.341, 9.453, 5.58], [6.43, 7.966, 26.299], [8.822, 9.715, 24.292], [3.622, 0.965, 26.246], [3.931, 9.895, 18.98], [6.101, 2.716, 24.488], [10.239, 0.962, 24.777], [6.429, 0.966, 26.299], [3.572, 9.716, 24.289], [8.858, 9.781, 22.07], [4.996, 8.079, 18.904], [2.182, 4.478, 22.54], [3.309, 2.773, 22.208], [0.838, 4.465, 20.93], [7.573, 9.715, 25.876], [2.325, 8.084, 22.233], [8.613, 2.673, 22.113], [4.988, 7.965, 24.772], [3.335, 7.776, 15.07], [3.249, 9.809, 22.234], [4.718, 2.824, 20.748], [4.646, 6.139, 20.432], [6.101, 6.215, 24.487], [3.572, 2.716, 24.29], [1.18, 0.962, 26.302], [3.572, 6.218, 24.29], [7.412, 9.099, 20.875], [8.87, 4.466, 26.251], [8.782, 6.052, 22.13], [2.325, 6.212, 25.877], [6.429, 4.466, 26.301], [0.85, 9.714, 24.489], [2.403, 10.275, 20.178], [7.575, 6.214, 25.877], [2.325, 2.713, 25.877], [9.774, 5.755, 20.46], [7.574, 2.714, 25.877], [1.18, 4.463, 26.305], [3.62, 4.465, 26.245], [4.78, 9.722, 20.875], [4.9, 7.809, 22.624], [8.822, 2.716, 24.293], [6.036, 4.456, 21.059], [10.104, 9.984, 20.523], [3.622, 7.966, 26.248], [10.237, 7.963, 24.777], [4.989, 4.466, 24.773], [4.726, 1.046, 22.601], [10.024, 1.018, 22.613], [10.039, 4.435, 22.638], [3.215, 6.239, 22.122], [0.85, 6.213, 24.49], [7.2, 2.811, 20.54], [9.612, 7.916, 22.557], [7.497, 4.392, 22.461], [0.849, 2.714, 24.492], [5.91, 1.193, 20.854], [4.72, 4.557, 22.61], [2.134, 0.978, 22.46], [1.181, 7.963, 26.302], [2.326, 9.712, 25.876], [10.238, 4.463, 24.778], [5.85, 6.657, 17.032], [8.871, 7.966, 26.252], [8.871, 0.964, 26.25], [7.511, 0.906, 22.129], [5.853, 7.923, 20.905], [4.989, 0.967, 24.774], [0.806, 1.107, 20.886], [6.1, 9.716, 24.486], [7.131, 6.343, 20.946], [8.822, 6.217, 24.292], [3.106, 9.801, 17.038], [8.957, 7.778, 17.68], [9.045, 3.032, 17.626], [0.635, 1.334, 18.501], [3.144, 10.412, 14.263], [9.763, 9.974, 18.324], [6.579, 3.615, 13.019], [5.33, 0.682, 18.914], [6.819, 8.7, 17.235], [1.16, 7.782, 18.186], [10.73, 2.86, 17.735], [2.732, 7.698, 12.161], [3.751, 9.376, 15.432], [8.418, 5.03, 18.777], [0.837, 4.22, 18.592], [6.999, 1.322, 14.282], [8.204, 10.742, 15.161], [9.72, 0.78, 14.65], [2.009, 6.013, 20.561], [0.035, 2.948, 13.893], [7.106, 6.207, 13.686], [0.262, 7.364, 16.803], [0.861, 2.858, 16.158], [2.024, 2.77, 20.619], [5.448, 9.547, 15.555], [4.931, 6.104, 18.395], [5.933, 4.272, 15.742], [7.153, 4.534, 14.624], [0.259, 8.696, 15.761], [0.693, 7.846, 20.568], [3.48, 5.556, 17.787], [2.012, 5.887, 13.824], [9.974, 2.702, 20.62], [6.014, 4.762, 18.856], [8.748, 4.041, 14.943], [8.075, 0.338, 16.87], [0.658, 4.561, 12.554]]}, "run_times": ["melt and quench of 2 cells with the learned potential PET-MAD, 64 runs (180 atoms): 3,535 to 6,091 s each on 4 vCPUs (AMD EPYC).", "r²SCAN relaxation, 128 runs (180 atoms): 208 to 1,401 s each on 16 vCPUs (AMD EPYC, Intel Xeon).", "HSE06 single point (180 atoms): 2,008 s on 16 vCPUs (AMD EPYC)."]}